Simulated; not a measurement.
{"material": "amorphous SiO₂/largely crystalline HfO₂ with an oxide layer of 75% Al and 25% W", "family": "dipole layers between amorphous silica and largely crystalline hafnia", "design": {"dopant": "W", "codopant": "Al", "share": 75}, "added_cations_1e14_per_cm2": {"Al": 5.44, "W": 1.81}, "method": "Learned potentials made this structure. NEP89 quenched the two films, and PET-MAD relaxed them, and then, with every mass set to 25 u, melted the middle of the stack at 5000 K, held it at 3200 K for 4.5 ps, cooled it to 1400 K in 9 ps and then to 100 K, and relaxed it. r²SCAN at 500 eV (PAW, Γ point, dipole correction) then relaxed it for up to 12 steps, towards 0.12 eV/Å. Atoms tagged 0 stayed where the potentials put them, and those tagged 2 moved as one body. The undoped stacks' and crystalline oxides' values were calculated beforehand in the DFT code, with the same PAW files. A threshold shift is the vacuum step of a blank, which is the same stack with a layer of HfO₂, less this stack's.", "check_against_measurements": "This method missed its check: for six elements, differences between mean shifts were 0.32 V off, where 0.25 was allowed and predicting no change gives 0.44. That supports a large change's direction, and not its size. The other quantities are unchecked. Measured with Al alone, in other stacks: +40 mV for each 10¹⁴/cm² (Suarez-Segovia et al., IEEE Electron Device Letters), and +0.12 V for 0.56 nm of its oxide (Zheng et al., IEEE Transactions on Electron Devices, 2022). No measured shift was compared for W.", "limits": "There is no silicon channel, gate metal or fixed charge, and the layer was put at the interface by hand. The potentials have no explicit long-range electrostatics. PET-MAD's energies favour large dipoles more than r²SCAN's do, so it probably exaggerates differences between layers. The slab's free faces can set its gap. The melt's height is fixed by an assumed volume for each oxide, which the added thickness mostly repeats.", "note": "This is one small glass. Its step scatters from glass to glass by 0.6 to 1.2 V, depending on the layer, so only the mean of many is a prediction. A state's shares are as the DFT code divides it among the atoms, and another division would give other shares.", "zero_of_the_shifts": "The blank only adds HfO₂ to HfO₂, which should shift nothing, yet its vacuum step lies 0.26 ± 0.05 V from that of the stack with no layer, for an unknown cause. So the zero of these shifts is unsure by about that much, and those from the blank were mostly more negative than the measured ones.", "threshold_shift_of_all_cells_V": {"mean": 0.065, "standard_error": 0.077, "cells": 125, "mean_from_the_stack_with_no_layer": 0.329}, "r2SCAN": {"vacuum_step_hafnia_less_silica_eV": -1.292, "slab_gap_eV": 2.994, "highest_filled_state_shares": {"O": 0.93, "Si": 0.0, "Hf": 0.05, "Al": 0.02, "W": 0.0}, "lowest_empty_state_shares": {"O": 0.4, "Si": 0.01, "Hf": 0.01, "Al": 0.01, "W": 0.57}, "threshold_shift_V": -0.252, "largest_force_left_eV_per_angstrom": 0.117, "dopants": {"Al": {"effective_coordination_number": 4.44, "oxygen_bond_angstrom": 1.81, "share_of_its_oxygens_on_Si": 0.22, "share_of_its_oxygens_on_Hf": 0.7}, "W": {"effective_coordination_number": 4.66, "oxygen_bond_angstrom": 1.849, "share_of_its_oxygens_on_Si": 0.22, "share_of_its_oxygens_on_Hf": 0.22}}, "Si_O_Si_bridges": 44, "oxygens_on_one_Si": 8, "O_O_bonds": 0}, "structure_from_the_learned_potentials": {"cell_angstrom": [10.5, 10.5, 29.0], "elements": "O Si Si Si O O O Si O O O O O O O Si O O Si Si O O Si O O Si O O Si O Si O Si O Si O O O Si O O O O O Si Si O O O Si O O O O Si O O Si O O O O O Si O Si O Si Si Si O O O O O Hf O Hf O O Hf Hf Hf Hf Hf O O O Hf O O O O Hf O Hf O O O O O O O O O O O O O Hf O Hf Hf O Hf Hf O O O O Hf Hf O O O Hf O O Hf O Hf Hf Hf O O O Hf O O O O Hf O O O O O O O O Al O O W Al O O Al O Al O O O W O Al Al", "tags": "11101010011010101100010010001110100001111110111101101010100001010011101011112111111121212122222122121222122212212221111121112221112222112212212111111111111111111111111", "positions_angstrom": [[0.741, 7.911, 13.226], [6.602, 8.376, 10.352], [1.723, 7.806, 11.955], [6.634, 8.382, 7.416], [4.871, 2.659, 20.115], [3.826, 2.789, 8.73], [7.935, 8.843, 11.134], [9.465, 2.589, 8.183], [0.504, 2.255, 7.72], [1.544, 9.32, 15.78], [0.882, 8.093, 10.563], [0.215, 10.23, 7.677], [6.071, 2.652, 13.073], [9.564, 5.928, 5.996], [4.744, 0.231, 12.911], [0.152, 10.073, 6.042], [8.682, 2.78, 12.978], [7.232, 4.347, 11.347], [8.408, 1.641, 5.747], [4.251, 2.934, 7.191], [5.741, 6.997, 7.417], [6.528, 6.758, 10.391], [5.97, 5.375, 7.338], [7.142, 5.053, 6.275], [10.252, 0.267, 18.106], [5.689, 0.572, 6.009], [8.088, 7.968, 6.872], [10.138, 7.206, 8.306], [10.401, 1.531, 10.765], [7.394, 4.816, 13.953], [6.276, 5.164, 10.332], [8.391, 1.663, 7.381], [3.921, 3.301, 10.262], [6.766, 9.087, 8.858], [2.854, 0.858, 6.054], [1.548, 0.157, 5.382], [4.211, 0.313, 5.339], [1.143, 0.921, 9.908], [0.597, 6.853, 9.528], [6.709, 9.175, 15.44], [4.756, 4.659, 10.622], [8.167, 9.95, 13.469], [2.42, 3.799, 10.674], [4.683, 4.481, 6.892], [8.167, 9.04, 14.791], [4.453, 9.171, 12.522], [5.292, 8.865, 11.165], [9.402, 2.341, 9.778], [3.076, 2.492, 6.129], [7.305, 3.699, 12.852], [2.095, 6.178, 9.216], [6.43, 4.784, 8.774], [0.219, 5.531, 10.491], [9.149, 4.119, 7.787], [5.504, 8.091, 15.301], [2.651, 0.53, 7.664], [2.906, 8.892, 12.163], [9.586, 7.378, 6.773], [9.504, 0.503, 5.348], [8.792, 3.213, 5.348], [6.974, 1.133, 5.158], [4.523, 2.045, 11.071], [6.045, 9.573, 6.503], [5.557, 1.417, 12.154], [5.433, 1.809, 7.045], [8.686, 4.574, 6.293], [9.568, 0.351, 11.463], [8.138, 10.254, 11.893], [1.871, 5.304, 10.627], [1.196, 0.878, 8.298], [6.912, 0.756, 11.511], [10.424, 8.464, 5.876], [8.376, 10.466, 19.793], [3.135, 2.64, 18.17], [1.335, 2.719, 20.11], [8.471, 6.619, 18.424], [10.143, 1.295, 22.027], [3.234, 4.152, 19.652], [4.833, 7.9, 19.994], [8.482, 5.242, 19.898], [4.907, 1.379, 18.392], [10.218, 4.136, 19.762], [10.087, 9.335, 19.71], [6.658, 9.347, 19.634], [6.643, 5.074, 23.415], [1.6, 5.311, 19.867], [4.894, 9.026, 23.78], [4.929, 5.238, 19.928], [4.894, 7.658, 22.309], [1.903, 2.473, 14.172], [3.139, 3.824, 21.83], [6.643, 6.542, 22.021], [10.146, 3.823, 21.832], [10.142, 5.072, 23.418], [3.141, 1.294, 22.024], [8.242, 1.49, 18.29], [4.89, 3.777, 23.78], [1.396, 9.023, 23.781], [3.516, 5.463, 17.865], [10.142, 6.542, 22.025], [4.391, 8.312, 16.463], [1.395, 3.776, 23.792], [1.392, 0.965, 23.842], [8.393, 0.969, 23.841], [1.294, 7.932, 20.273], [8.389, 6.221, 23.839], [6.65, 3.821, 21.832], [4.894, 0.967, 23.834], [1.548, 6.531, 15.839], [4.894, 2.408, 22.309], [6.65, 9.071, 21.826], [1.448, 1.372, 18.57], [1.392, 7.657, 22.307], [1.392, 6.219, 23.839], [8.394, 7.66, 22.307], [0.371, 7.892, 15.117], [6.542, 2.709, 18.195], [8.612, 7.466, 14.559], [8.404, 2.716, 20.152], [10.193, 7.94, 18.241], [10.143, 10.32, 23.413], [3.087, 9.223, 19.77], [4.809, 10.442, 19.87], [6.698, 5.447, 18.191], [3.145, 6.543, 22.025], [6.645, 10.323, 23.411], [10.145, 9.072, 21.825], [1.423, 10.444, 19.996], [6.688, 4.044, 19.71], [8.432, 7.939, 20.163], [1.392, 2.41, 22.316], [8.395, 2.412, 22.314], [3.142, 10.319, 23.411], [8.398, 3.777, 23.791], [4.088, 1.526, 16.098], [1.466, 3.995, 16.676], [3.142, 5.072, 23.416], [6.647, 1.294, 22.022], [8.681, 1.401, 16.416], [4.895, 6.22, 23.842], [8.396, 9.026, 23.783], [5.124, 6.636, 18.366], [3.142, 9.071, 21.824], [2.547, 7.906, 18.214], [0.516, 2.48, 11.94], [6.812, 7.934, 18.189], [4.874, 8.251, 13.8], [3.601, 4.166, 15.463], [6.105, 6.632, 15.624], [10.288, 0.948, 14.38], [10.168, 0.492, 16.226], [1.259, 1.46, 16.499], [8.781, 5.573, 16.465], [2.699, 2.596, 15.797], [2.614, 5.302, 16.38], [9.896, 3.063, 18.061], [3.081, 10.458, 18.004], [1.147, 6.835, 18.843], [2.348, 6.277, 11.856], [10.17, 4.363, 16.764], [6.55, 0.212, 18.082], [10.437, 5.55, 18.208], [10.155, 3.804, 14.949], [10.378, 2.541, 13.708], [9.45, 9.397, 15.735], [2.848, 9.049, 16.865], [7.686, 5.999, 15.143]]}, "structure_after_r2SCAN": {"cell_angstrom": [10.5, 10.5, 29.0], "elements": "O Si Si Si O O O Si O O O O O O O Si O O Si Si O O Si O O Si O O Si O Si O Si O Si O O O Si O O O O O Si Si O O O Si O O O O Si O O Si O O O O O Si O Si O Si Si Si O O O O O Hf O Hf O O Hf Hf Hf Hf Hf O O O Hf O O O O Hf O Hf O O O O O O O O O O O O O Hf O Hf Hf O Hf Hf O O O O Hf Hf O O O Hf O O Hf O Hf Hf Hf O O O Hf O O O O Hf O O O O O O O O Al O O W Al O O Al O Al O O O W O Al Al", "tags": "11101010011010101100010010001110100001111110111101101010100001010011101011112111111121212122222122121222122212212221111121112221112222112212212111111111111111111111111", "positions_angstrom": [[0.63, 8.06, 13.234], [6.537, 8.421, 10.356], [1.616, 7.91, 11.968], [6.634, 8.382, 7.416], [4.587, 2.889, 20.091], [3.826, 2.789, 8.73], [7.823, 8.915, 11.191], [9.465, 2.589, 8.183], [0.504, 2.255, 7.72], [1.228, 9.541, 15.803], [0.777, 8.155, 10.572], [0.215, 10.23, 7.677], [6.017, 2.706, 13.091], [9.564, 5.928, 5.996], [4.694, 0.296, 12.859], [0.152, 10.073, 6.042], [8.608, 2.919, 12.937], [7.14, 4.404, 11.346], [8.408, 1.641, 5.747], [4.251, 2.934, 7.191], [5.741, 6.997, 7.417], [6.486, 6.806, 10.381], [5.97, 5.375, 7.338], [7.142, 5.053, 6.275], [10.015, 0.464, 18.092], [5.689, 0.572, 6.009], [8.088, 7.968, 6.872], [10.138, 7.206, 8.306], [10.374, 1.552, 10.777], [7.242, 4.948, 13.927], [6.222, 5.219, 10.31], [8.391, 1.663, 7.381], [3.872, 3.375, 10.24], [6.766, 9.087, 8.858], [2.854, 0.858, 6.054], [1.548, 0.157, 5.382], [4.211, 0.313, 5.339], [1.112, 0.929, 9.914], [0.572, 6.898, 9.546], [6.451, 9.348, 15.407], [4.683, 4.756, 10.556], [7.965, 10.15, 13.465], [2.38, 3.874, 10.673], [4.683, 4.481, 6.892], [7.916, 9.228, 14.772], [4.346, 9.257, 12.45], [5.185, 8.907, 11.103], [9.389, 2.357, 9.774], [3.076, 2.492, 6.129], [7.215, 3.792, 12.858], [2.094, 6.274, 9.277], [6.43, 4.784, 8.774], [0.197, 5.577, 10.499], [9.149, 4.119, 7.787], [5.264, 8.242, 15.261], [2.651, 0.53, 7.664], [2.789, 9.018, 12.103], [9.586, 7.378, 6.773], [9.504, 0.503, 5.348], [8.792, 3.213, 5.348], [6.974, 1.133, 5.158], [4.461, 2.149, 11.087], [6.045, 9.573, 6.503], [5.506, 1.502, 12.132], [5.433, 1.809, 7.045], [8.686, 4.574, 6.293], [9.503, 0.39, 11.47], [8.039, 10.362, 11.873], [1.846, 5.384, 10.67], [1.196, 0.878, 8.298], [6.842, 0.872, 11.423], [10.424, 8.464, 5.876], [8.107, 10.688, 19.749], [2.854, 2.861, 18.145], [1.054, 2.942, 20.091], [8.189, 6.83, 18.415], [9.852, 1.53, 22.01], [2.957, 4.382, 19.646], [4.551, 8.127, 19.996], [8.205, 5.469, 19.89], [4.648, 1.596, 18.371], [9.932, 4.348, 19.74], [9.813, 9.552, 19.695], [6.379, 9.574, 19.617], [6.352, 5.31, 23.399], [1.328, 5.54, 19.844], [4.604, 9.262, 23.763], [4.658, 5.462, 19.938], [4.604, 7.894, 22.293], [1.745, 2.689, 14.218], [2.848, 4.059, 21.813], [6.352, 6.777, 22.004], [9.856, 4.059, 21.816], [9.852, 5.308, 23.402], [2.85, 1.53, 22.008], [7.97, 1.695, 18.236], [4.599, 4.012, 23.763], [1.105, 9.258, 23.765], [3.252, 5.693, 17.869], [9.851, 6.778, 22.008], [4.097, 8.492, 16.366], [1.104, 4.011, 23.775], [1.101, 1.201, 23.825], [8.102, 1.204, 23.824], [1.01, 8.15, 20.25], [8.099, 6.456, 23.822], [6.359, 4.057, 21.816], [4.603, 1.202, 23.817], [1.247, 6.747, 15.882], [4.603, 2.643, 22.292], [6.36, 9.306, 21.81], [1.183, 1.574, 18.573], [1.102, 7.893, 22.29], [1.101, 6.455, 23.822], [8.103, 7.895, 22.291], [0.11, 8.088, 15.09], [6.276, 2.922, 18.173], [8.368, 7.654, 14.508], [8.127, 2.94, 20.127], [9.91, 8.154, 18.23], [9.852, 10.555, 23.396], [2.814, 9.439, 19.755], [4.527, 10.668, 19.853], [6.425, 5.649, 18.184], [2.854, 6.779, 22.008], [6.355, 10.558, 23.395], [9.854, 9.307, 21.809], [1.16, 10.666, 20.001], [6.42, 4.248, 19.695], [8.143, 8.166, 20.14], [1.102, 2.646, 22.299], [8.104, 2.647, 22.297], [2.851, 10.554, 23.394], [8.107, 4.013, 23.774], [3.897, 1.762, 16.146], [1.224, 4.23, 16.689], [2.851, 5.307, 23.4], [6.356, 1.529, 22.005], [8.456, 1.56, 16.386], [4.604, 6.455, 23.825], [8.106, 9.261, 23.766], [4.856, 6.838, 18.394], [2.852, 9.306, 21.808], [2.281, 8.125, 18.196], [0.46, 2.517, 11.95], [6.516, 8.148, 18.182], [4.712, 8.324, 13.729], [3.383, 4.397, 15.516], [5.889, 6.8, 15.602], [10.126, 1.099, 14.388], [9.958, 0.652, 16.214], [1.028, 1.684, 16.504], [8.538, 5.774, 16.436], [2.495, 2.829, 15.877], [2.355, 5.538, 16.383], [9.603, 3.29, 18.029], [2.81, 10.656, 17.984], [0.863, 7.057, 18.821], [2.249, 6.371, 11.922], [9.92, 4.573, 16.731], [6.269, 0.42, 18.057], [10.152, 5.766, 18.21], [9.964, 3.955, 14.938], [10.29, 2.686, 13.711], [9.183, 9.57, 15.736], [2.58, 9.253, 16.837], [7.46, 6.17, 15.097]]}, "run_times": ["melt and quench of 2 cells with the learned potential PET-MAD, 64 runs (167 atoms): 2,477 to 5,431 s each on 4 vCPUs (AMD EPYC, Intel Xeon).", "r²SCAN relaxation, 128 runs (167 atoms): 90 to 1,024 s each on 16 vCPUs (AMD EPYC, Intel Xeon).", "HSE06 single point, 4 runs (167 atoms): 403 to 511 s each on 16 vCPUs (AMD EPYC)."]}